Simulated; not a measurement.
{"formula": "Fe2Ti3Nb(PO4)6", "space_group": "P1", "property": "altermagnetism and spin splitting", "method": {"name": "r²SCAN+U (U = 2.5 eV on Fe and 1.4 eV on Ti)", "program": "dft", "known_error": "Its classing of a given order agreed with a second analysis for all 137 antiferromagnets in our tests, so it is as sure as the calculated order and structure."}, "notes": ["These values belong to the calculated collinear order, which may well not be the real one, and another order would have others.", "The remaining notes are on the crystal's structure and ground state.", "r²SCAN+U can choose the wrong magnetic order, or give one to a crystal that really has none.", "With a U, an order of the d orbitals can distort a crystal far more than it really does."], "caution": "The crystal's structure or ground state is in some doubt; see the notes after the results.", "structure": {"cell": {"a": 8.492, "b": 8.541, "c": 8.563, "alpha": 61.2, "beta": 61.34, "gamma": 61.36}, "sites": [["Fe", "1a", 0, 0, 0], ["Fe", "1a", 0.4993, 0.4986, 0.4956], ["Ti", "1a", 0.1428, 0.1442, 0.1428], ["Ti", "1a", 0.6448, 0.6446, 0.6452], ["Ti", "1a", 0.8611, 0.8579, 0.8581], ["Nb", "1a", 0.3588, 0.3579, 0.3567], ["P", "1a", 0.0407, 0.4583, 0.7557], ["P", "1a", 0.2543, 0.9486, 0.5434], ["P", "1a", 0.456, 0.7578, 0.036], ["P", "1a", 0.5481, 0.2522, 0.9506], ["P", "1a", 0.7574, 0.0387, 0.4582], ["P", "1a", 0.9481, 0.5441, 0.2534], ["O", "1a", 0.0088, 0.6122, 0.817], ["O", "1a", 0.0505, 0.2661, 0.9108], ["O", "1a", 0.0979, 0.9395, 0.7356], ["O", "1a", 0.1073, 0.4983, 0.3234], ["O", "1a", 0.1933, 0.986, 0.3862], ["O", "1a", 0.2351, 0.4391, 0.5934], ["O", "1a", 0.2617, 0.9127, 0.0467], ["O", "1a", 0.3247, 0.1072, 0.4976], ["O", "1a", 0.3903, 0.1904, 0.9883], ["O", "1a", 0.416, 0.7561, 0.5624], ["O", "1a", 0.437, 0.5963, 0.2294], ["O", "1a", 0.5028, 0.3214, 0.1088], ["O", "1a", 0.5056, 0.6856, 0.8793], ["O", "1a", 0.5671, 0.4133, 0.7594], ["O", "1a", 0.5952, 0.2331, 0.4389], ["O", "1a", 0.6107, 0.8207, 0.0025], ["O", "1a", 0.6847, 0.8808, 0.5089], ["O", "1a", 0.7417, 0.0945, 0.9429], ["O", "1a", 0.7555, 0.5628, 0.415], ["O", "1a", 0.8197, 0.0063, 0.6119], ["O", "1a", 0.8822, 0.5092, 0.6833], ["O", "1a", 0.9112, 0.0506, 0.2652], ["O", "1a", 0.9409, 0.7356, 0.0958], ["O", "1a", 0.9852, 0.3869, 0.193]], "relaxed_in": "r²SCAN+U (U = 2.5 eV on Fe and 1.4 eV on Ti)", "starting_structure": "a calculated one from the Alexandria database"}, "values": {"is_altermagnet": false, "largest_spin_moment_within_a_sphere_μB": 3.51}, "ground_state": {"method": "r²SCAN+U", "program": "dft", "energy_above_hull_meV_per_atom": 31, "magnetic_order": "antiferromagnetic", "kind_of_order_is_decided_in_this_method": false}, "notes_on_the_results": {"notes": ["In the calculated order, spins are opposed in all of the Fe1–Ti3 pairs at 2.92 Å and in all of the Fe1–Ti1 pairs at 2.96 Å. An element's sites are numbered as they come in the structure. The real crystal's pattern can be another.", "It isn't an altermagnet, since a translation takes one spin's atoms to the other's, which makes the two spins' bands the same at every k-point. None of the orders that were searched is one.", "The remaining notes are on the crystal's structure and ground state.", "The crystal's structure is within 0.1 Å of space group R3.", "The crystal's relaxation began in space group R3 with 36 atoms in the primitive cell, and didn't keep that symmetry.", "The magnetic order is undecided, since the lowest states are too close to rank with confidence.", "The crystal has moments on Nb, which has no U, and in our tests on such compounds the gap in r²SCAN+U was typically a third of HSE06's."]}}